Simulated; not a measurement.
{"formula": "Ba5SrO6", "space_group": "C2/m", "property": "self-trapping of a carrier as a small polaron", "of": {"carrier": "electron"}, "method": {"name": "r²SCAN supercell at one k-point, searched from several distortions in PBEsol, with the carrier's self-interaction avoided by taking its energy from an orbital of the distorted, neutral cell and its forces from a run with a twentieth of it", "program": "VASP 6.6.1, with our DFT code for the permittivities", "known_error": "In 34 cases in oxides and halides, of which only three were free holes, it agreed with measurement on whether a carrier traps itself."}, "notes": ["A starting distortion around a single atom was calculated for Ba, and for no other element.", "Only a few of the crystal's bonds and sites were distorted, so a trap elsewhere isn't ruled out.", "The remaining notes are on the crystal's structure and ground state.", "The gap in r²SCAN is typically 20 to 30% too narrow, by our tests."], "structure": {"cell": {"a": 6.717, "b": 11.636, "c": 6.706, "beta": 109.49}, "sites": [["Ba", "2a", 0, 0, 0], ["Ba", "4g", 0, 0.3355, 0], ["Ba", "4h", 0, 0.1672, 0.5], ["Sr", "2d", 0, 0.5, 0.5], ["O", "4i", 0.2611, 0, 0.7452], ["O", "8j", 0.2415, 0.3398, 0.7439]], "relaxed_in": "r²SCAN", "starting_structure": "a calculated one from the Alexandria database"}, "values": {"trapping_energy_eV": 0.0}, "ground_state": {"method": "r²SCAN", "program": "our DFT code", "energy_above_hull_meV_per_atom": 13, "magnetic_order": "none"}, "notes_on_the_results": {"notes": ["The supercell has 48 atoms, and its images lie 10.3 Å apart. In that cell, at one mean-value k-point, away from Γ, VASP relaxed four starting distortions with PBEsol, in which none bound the electron, and then the likeliest of them with r²SCAN. In r²SCAN, at that k-point, the undistorted cell's lowest empty orbital is 89% on Ba and 6% on Sr, counting only what lies within spheres about the atoms, which would miss much of it if it is s-like.", "No self-trapped electron was found. From the likeliest starting structure it spread too far to count as localised in both functionals, even when the forces that it exerts on the atoms were artificially increased. So the trapping energy is given as 0. A large polaron, wider than the cell, isn't ruled out."]}, "run_times": {"this_property": ["Our DFT code, r²SCAN single point (12 atoms, 36 k-points): 8 s on 4 vCPUs (Intel Xeon 6975P-C).", "Our DFT code, r²SCAN DFPT Γ-point phonons, permittivity and Born charges with their ground state (12 atoms, 4×4×4 k-mesh, further k-points of its own for the field's response): 95 s on 4 vCPUs (Intel Xeon 6975P-C).", "pydefect, finite-size charge corrections: 2 s on 4 vCPUs (AMD EPYC)."]}}